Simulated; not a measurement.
{"formula": "CsRbPaBr6", "space_group": "P-31c", "property": "relaxed structure and formation energy", "method": {"name": "r²SCAN+rVV10", "program": "dft", "known_error": "On compounds of Pa to Cm in our tests, with or without rVV10, it missed over 50 measured formation enthalpies by 0.07 to 0.08 eV per atom and 147 volumes by 2.2% on average. Its competing phases and elements may have used any of our builds. Put on one zero, their energies agreed within 0.13 meV per atom in nine of ten, but about one magnetic run in fifty ended in another state."}, "notes": ["The values with spin–orbit coupling rest on a further run, with no atom moved and the spins started along c. All the others leave it out. With Pa to Cm we haven't tested the coupling's effect on the formation energy against measurement, and it can differ much between functionals and between programs.", "The hull is built from a list of measured and predicted phases of these elements, in the same method. Most of those were relaxed by a learned potential and then loosely by DFT, which in a few left the potential's cell as it was.", "In our tests the cohesive energies of Th to Cm missed by up to 1 eV per atom.", "Our list of phases has no other structure of this formula, so none was compared.", "Few compounds of Pa have been made, so a missing competing phase is likelier than usual.", "A partly filled 5f shell has several states in r²SCAN, and a calculation can end in one that is up to 0.1 eV per atom above the lowest, with another gap and another ranking of the magnetic orders.", "The moments on protactinium are the spins alone, without the orbital moment, which opposes the spin and is usually as large or larger. The real moments on protactinium, and their order, may be quite different, or they may vanish.", "Protactinium has no stable isotope, so this crystal is radioactive.", "With spin–orbit coupling a gap in r²SCAN+rVV10 is usually too narrow, so it needn't be nearer the real one than the gap without.", "r²SCAN+rVV10 can choose the wrong magnetic order, or give one to a crystal that really has none."], "caution": "Some of these results are doubtful; see the notes after them.", "structure": {"cell": {"a": 8.647, "c": 11.716}, "sites": [["Cs", "2c", "1/3", "2/3", 0.25], ["Rb", "2b", 0, 0, 0], ["Pa", "2d", "2/3", "1/3", 0.25], ["Br", "12i", 0.072, 0.3946, 0.6141]], "relaxed_in": "r²SCAN+rVV10", "before_relaxation": {"source": "a calculated one from the Alexandria database", "space_group": "P-31c", "cell": {"a": 8.671, "c": 13.082}, "sites": [["Cs", "2c", "1/3", "2/3", 0.25], ["Rb", "2b", 0, 0, 0], ["Pa", "2d", "2/3", "1/3", 0.25], ["Br", "12i", 0.0718, 0.3964, 0.626]]}}, "values": {"formation_energy_eV_per_atom": -1.863, "energy_above_hull_meV_per_atom": 66, "cohesive_energy_eV_per_atom": 3.79, "band_gap_eV": 1.27, "gap_is_direct": true, "least_direct_gap_eV": 1.27, "density_g_per_cm3": 4.07, "volume_Å3_per_atom": 42.15, "magnetic_order": "ferromagnetic", "kind_of_order_is_decided_in_this_method": false, "net_moment_μB_per_formula_unit": 1.0, "formation_energy_with_spin_orbit_eV_per_atom": -1.86, "band_gap_with_spin_orbit_eV": 1.02, "dimensions_of_bonding": 3, "is_polar": false, "nearest_neighbours_Å": {"Pa–Br": 2.8, "Rb–Br": 3.42, "Cs–Br": 3.64}, "neighbours": {"Cs": "6 Br at 3.64 Å", "Rb": "6 Br at 3.42 Å", "Pa": "6 Br at 2.80 Å [PaBr₆ octahedron]", "Br": "1 Pa at 2.80 Å, 1 Rb at 3.42 Å and 1 Cs at 3.64 Å"}, "lowest_mixture_of_other_formulas": [{"formula": "Cs2PaBr6", "space_group": "Fm-3m", "share_of_atoms": 0.5, "formation_energy_eV_per_atom": -1.963, "structure_is_by_analogy": true}, {"formula": "Rb2PaBr6", "space_group": "P2_1/c", "share_of_atoms": 0.5, "formation_energy_eV_per_atom": -1.897, "structure_is_from": "Alexandria"}], "energy_above_that_mixture_meV_per_atom": 66}, "notes_on_the_results": {"notes": ["DFT reaches this structure both by itself and after a learned potential has taken the relaxation's first steps. No distortion of lower symmetry was looked for, except any that an order of spins or orbitals brings, so the crystal may be unstable against one.", "Another state ties with parallel spins, which are shown by convention.", "The formation energy is relative to bcc Cs, bcc Rb, tetragonal Pa and solid Br₂.", "The magnetic order is undecided, since the lowest states are too close to rank with confidence. The spins lie 7.7 Å or more apart and hardly couple, so they would be paramagnetic at all but the lowest temperatures.", "The band gap is direct, at a point near k = (0.33, 0.33, 0.3). Both edges of the gap belong to the majority spin. The valence bands are as high at Γ, to within 0.01 eV. r²SCAN puts the filled 5f levels of protactinium too high and the empty ones too low, so the real gap may be much wider than r²SCAN's, as it was by 1.5 to 2 eV in our tests of three dioxides. Here k is in the reciprocal axes of the conventional cell."]}, "run_times": {"relaxation_and_ground_state": ["The learned potential PET-MAD, first guess at the structure, which DFT may not use (18 atoms): 8 s on 4 vCPUs (AMD EPYC).", "r²SCAN+rVV10 single point, 5 runs (18 atoms, 18 k-points): from 17 s (light settings) to 41 s (spin-polarised, light settings) on 4 vCPUs (Intel Xeon), summing to 2.2 min.", "r²SCAN+rVV10 single point, 7 runs (spin-polarised, light settings): from 7 s (18 atoms, 48 k-points) to 29 s (36 atoms, 16 k-points) on 16 vCPUs, summing to 98 s.", "r²SCAN+rVV10 relaxation, 5 runs (18 atoms, spin-polarised): from 10 s (12 k-points, 5 steps) to 34 s (18 k-points, 7 steps) on 16 vCPUs (Intel Xeon), summing to 2.0 min.", "r²SCAN+rVV10 single point with band energies, 3 runs (18 atoms, spin-polarised): from 10 s (12 k-points, bands at 11 k-points) to 36 s (81 k-points, bands at 33 k-points) on 16 vCPUs (Intel Xeon), summing to 63 s.", "r²SCAN+rVV10+SOC single point with band energies, 2 runs (18 atoms, 12 k-points): 22 s (bands at 11 k-points) and 39 s (with a search for the band edges over many further k-points) on 16 vCPUs (Intel Xeon).", "Together these used 1.7 vCPU-hours."]}}